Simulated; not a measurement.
{"formula": "MnF2", "space_group": "Pnma", "property": "lattice thermal conductivity", "of": {"temperature_K": 600}, "method": {"name": "the phonons' Boltzmann equation with three-phonon, four-phonon and isotope scattering but none by spins, and wave-like tunnelling between branches, on forces from r²SCAN+U", "program": "The DFT code, phono3py 4.13 and FourPhonon 1.3, with our own scripts for the force constants", "known_error": "In our tests near 300 K, some in PBEsol, crystals that were too anharmonic for this method or had imaginary modes came out at 0.3 to 4 times the measured value."}, "notes": ["The forces are those of the antiferromagnetic state that was calculated, at 0 K. Heat that the spins carry is left out, and so is their scattering of phonons. That scattering would lower the lattice's part, above all where the spins are disordered. In our test at 300 K, MnF₂, MnO and MnTe, and NiO and Fe₂O₃ with a U, came out at 0.7 to 1.4 times their measured conductivities, but Cr₂O₃ at 3.4 times.", "An element's sites are numbered in the order in which the structure lists them.", "Wavevectors q are in the reciprocal axes of the conventional cell.", "The remaining notes are on the crystal's structure and ground state.", "In our tests on five chlorides and bromides, the gap in r²SCAN with a U was up to 1.5 eV too narrow. We have tested no fluoride, whose gap may be several eV too narrow.", "r²SCAN+U can choose the wrong magnetic order, or give one to a crystal that really has none."], "caution": "Some of these results are doubtful; see the notes after them.", "structure": {"cell": {"a": 5.573, "b": 3.464, "c": 6.693}, "sites": [["Mn", "4c", 0.2439, 0.25, 0.1008], ["F", "4c", 0.1376, 0.25, 0.415], ["F", "4c", 0.5077, 0.25, 0.6551]], "relaxed_in": "r²SCAN+U (U = 1.7 eV on Mn)", "starting_structure": "a calculated one from the Materials Cloud three-dimensional crystals database, as copied in the data set Massive Atomic Diversity"}, "values": {"conductivity_W_per_m_K": null}, "ground_state": {"method": "r²SCAN+U", "program": "dft", "energy_above_hull_meV_per_atom": 57, "magnetic_order": "antiferromagnetic"}, "notes_on_the_results": {"notes": ["The conductivity isn't settled, since at 600 K the calculated widths of its phonons are on average 22.6% of their frequencies, counting none as over 100%, and we trust this perturbation theory only up to 8%. The fitted force constants give no imaginary phonon.", "The solution itself came to 1.51 W/(m K), as a mean over directions. That and the figures below may be far off, and count as no values. In our tests, crystals that were too anharmonic mostly came out at 0.4 to 0.9 times their measured conductivities, but CuI at 4 times. The force constants were fitted to the forces in 118 randomly displaced supercells, with Born charges found by perturbation theory with PBEsol+U, on the crystal as relaxed in that, with a U of 3.9 eV on Mn.", "By direction, the solution came to 1.59 W/(m K) along a, 1.58 along b and 1.35 along c.", "The heat capacity is 3.72 MJ/(m³ K). In displacements as large as classical thermal motion's, the cubic forces are 26% of the harmonic ones. The strongest bonds set that figure, which says little of a loosely held atom. Over all the modes, most of which carry little heat, the phonons' widths are on average 22.6% of their frequencies. Four-phonon collisions make 20% of the scattering of those that carry the heat.", "Half of the heat is carried by phonons below 84 cm⁻¹, and nine tenths below 289, in a spectrum that reaches 457. Half is carried by free paths of over 0.73 nm, in modes that hold 3.0% of the heat capacity. Half is carried by phonons that are faster than 2.4 km/s, and half by those that live longer than 0.32 ps. These medians follow whichever modes still carry the heat, so more scattering can raise them.", "By frequency, in steps of 50 cm⁻¹ from zero, the shares of the heat are 25, 31, 13, 10, 7, 6 and 5%, with 4% above 350. By branch, counted from the lowest at each wavevector, the first 6 carry 16, 19, 19, 4, 3 and 3%, and the other 30 together 36%.", "These are the 8 modes with the largest shares of the heat on this mesh of 637 wavevectors, each with its number of equivalent wavevectors, its frequency, speed and lifetime, and their joint share: branch 3 at q = (1/7, 0, 0), ×2, 52 cm⁻¹, 5.9 km/s, 2.6 ps, 3.7%; branch 3 at q = (1/7, 0, 1/7), ×4, 58 cm⁻¹, 5.1 km/s, 1.3 ps, 2.1%; branch 3 at q = (0, 1/13, 0), ×2, 36 cm⁻¹, 4.7 km/s, 2.8 ps, 2.0%; branch 3 at q = (1/7, 1/13, 0), ×4, 64 cm⁻¹, 5.3 km/s, 1.1 ps, 2.0%; branch 2 at q = (0, 0, 1/7), ×2, 18 cm⁻¹, 2.5 km/s, 7.6 ps, 1.6%; branch 1 at q = (0, 1/13, 0), ×2, 20 cm⁻¹, 2.7 km/s, 6.0 ps, 1.5%; branch 3 at q = (1/7, 1/13, 1/7), ×8, 68 cm⁻¹, 4.4 km/s, 0.64 ps, 1.4%; branch 2 at q = (0, 1/13, 0), ×2, 23 cm⁻¹, 3.1 km/s, 4.1 ps, 1.3%. The modes nearest Γ also stand for the longer waves that the mesh misses, so their shares, and those of the lowest frequencies, depend on the mesh. The four-phonon rates are sampled at random, so the lifetime and share of a mode that is scattered mostly that way can be far off.", "It would be 9% higher without four-phonon scattering, the same with one isotope of each element, and the same by relaxation times, which treat every collision as resisting the flow. Tunnelling between modes gives 65% of it, or 0.98 W/(m K), which is left out of the shares of the heat above. Our own correction for the longest sound waves, which phono3py's mesh samples poorly, gives 4% of the conductivity. In grains of 100 nm, whose walls scatter every phonon, it is 1.49 W/(m K), or 99% as much. That includes 0.98 W/(m K) of tunnelling, which was calculated again with the walls' scattering added to the modes' widths. Of the heat in those grains, tunnelling aside, half is carried below 88 cm⁻¹ and nine tenths below 292, and the lowest three branches carry 52%. With tunnelling, the conductivity within such a grain is 1.57 W/(m K) along a, 1.56 along b and 1.33 along c. Tunnelling isn't calculated again for the mean values without four-phonon scattering and with one isotope of each element, but is held at 0.98 W/(m K).", "By the fitted force constants, the lowest optical mode at Γ is 69 cm⁻¹, moving the atoms mostly along a, with 63% of its kinetic energy on F (36% on F2 and 27% on F1) and 37% on Mn; and the lowest mode of the waves that double the cell, at q = (0, 0, 1/2), is 48 cm⁻¹, moving the atoms mostly along a, with 52% of its kinetic energy on Mn and 48% on F (25% on F1 and 24% on F2). A mode can be low because its atoms are heavy, so these shares needn't show which atom is held most loosely.", "At 600 K its phonons are strongly damped. Heat then also shifts their frequencies, which is left out, and can change the value by a third or more.", "A separate calculation of its harmonic spectrum, by frozen waves, found no imaginary mode at its own wavevectors.", "The remaining notes are on the crystal's structure and ground state.", "The crystal lies 57 meV per atom above another structure of this formula, a measured one (COD 9007535) in space group P4_2/mnm."]}, "run_times": {"this_property": ["Drawing of randomly displaced supercells: 2 s on 4 vCPUs (Intel Xeon).", "r²SCAN+U single point, 94 runs (spin-polarised): from 5 s (60 atoms, 4 k-points) to 24 s (60 atoms, 8 k-points) on 16 vCPUs (AMD EPYC), summing to 22 min.", "r²SCAN+U single point, 28 runs (spin-polarised): from 12 s (36 atoms, 8 k-points) to 25 s (36 atoms, 2×2×2 k-mesh) on 4 vCPUs (AMD EPYC), summing to 9.3 min.", "PBEsol+U single point, 2 runs (12 atoms, spin-polarised): 9 s (72 k-points) and 20 s (280 k-points) on 4 vCPUs (AMD EPYC).", "PBEsol+U relaxation (12 atoms, 72 k-points, spin-polarised, 6 steps): 15 s on 4 vCPUs (AMD EPYC).", "PBEsol+U single point with band energies, 2 runs (12 atoms, 280 k-points, spin-polarised): 10 s (bands at 21 k-points) and 11 s (bands at 136 k-points) on 16 vCPUs (AMD EPYC).", "PBEsol+U DFPT permittivity and Born charges with their ground state (12 atoms, 72 k-points, further k-points of its own for the field's response, spin-polarised): 26 s on 16 vCPUs (AMD EPYC).", "phono3py and FourPhonon, phonon Boltzmann transport with three-phonon scattering and randomly sampled four-phonon processes, after a fit of force constants to given forces (12 atoms, 637 three-phonon q-points): 3.5 min on 16 vCPUs (AMD EPYC).", "Together these used 7.6 vCPU-hours."]}}